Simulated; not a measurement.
{"formula": "KNpSnBr6", "space_group": "P-31c", "property": "relaxed structure and formation energy", "method": {"name": "r²SCAN+rVV10", "program": "dft", "known_error": "On compounds of Pa to Cm in our tests, with or without rVV10, it missed over 50 measured formation enthalpies by 0.07 to 0.08 eV per atom and 147 volumes by 2.2% on average."}, "notes": ["A learned potential took the relaxation's first steps, and DFT finished it. No distortion of lower symmetry was looked for, except any that an order of spins or orbitals brings, so the crystal may be unstable against one.", "The values with spin–orbit coupling rest on a further run, with no atom moved and the spins started along c. All the others leave it out. With Pa to Cm we haven't tested the coupling's effect on the formation energy against measurement, and it can differ much between functionals and between programs.", "The hull is built from a list of measured and predicted phases of these elements, in the same method. Most of those were relaxed by a learned potential and then loosely by DFT, which in a few left the potential's cell as it was.", "In our tests the cohesive energies of Th to Cm missed by up to 1 eV per atom.", "Our list of phases has no other structure of this formula, so none was compared.", "A partly filled 5f shell has several states in r²SCAN, and a calculation can end in one that is up to 0.1 eV per atom above the lowest, with another gap and another ranking of the magnetic orders.", "The moments on neptunium are the spins alone, without the orbital moment, which opposes the spin and is usually as large or larger. The real moments on neptunium, and their order, may be quite different, or they may vanish.", "Neptunium has no stable isotope, so this crystal is radioactive.", "r²SCAN+rVV10 can choose the wrong magnetic order, or give one to a crystal that really has none."], "caution": "Some of these results are doubtful; see the notes after them.", "values": {"formation_energy_eV_per_atom": -1.542, "energy_above_hull_meV_per_atom": 62, "cohesive_energy_eV_per_atom": 3.56, "band_gap_eV": 1.9, "gap_is_direct": true, "least_direct_gap_eV": 1.9, "density_g_per_cm3": 4.33, "volume_Å3_per_atom": 37.27, "magnetic_order": "ferromagnetic", "kind_of_order_is_decided_in_this_method": false, "net_moment_μB_per_formula_unit": 4.0, "formation_energy_with_spin_orbit_eV_per_atom": -1.511, "band_gap_with_spin_orbit_eV": 1.86, "dimensions_of_bonding": 3, "is_polar": false, "nearest_neighbours_Å": {"Np–Br": 2.9, "Sn–Br": 2.97, "K–Br": 3.25}, "neighbours": {"K": "6 Br at 3.25 Å [KBr₆ octahedron, angles 85 to 95°]", "Np": "6 Br at 2.90 Å [NpBr₆ octahedron, angles 85 to 95°]", "Sn": "6 Br at 2.97 Å [SnBr₆ octahedron, angles 83 to 95°]", "Br": "1 Np at 2.90 Å, 1 Sn at 2.97 Å and 1 K at 3.25 Å"}, "lowest_mixture_of_other_formulas": [{"formula": "KSn2Br5", "space_group": "I4/mcm", "share_of_atoms": 0.444, "formation_energy_eV_per_atom": -1.143, "structure_is_from": "the Materials Project"}, {"formula": "NpBr3", "space_group": "P6_3/m", "share_of_atoms": 0.333, "formation_energy_eV_per_atom": -1.952, "structure_is_from": "the Materials Project"}, {"formula": "K2NpBr5", "space_group": "Pnma", "share_of_atoms": 0.222, "formation_energy_eV_per_atom": -2.006, "structure_is_by_analogy": true}], "energy_above_that_mixture_meV_per_atom": 62}, "structure": {"cell": {"a": 7.555, "c": 13.572}, "sites": [["K", "2b", 0, 0, 0], ["Np", "2c", "1/3", "2/3", 0.25], ["Sn", "2d", "2/3", "1/3", 0.25], ["Br", "12i", 0.0076, 0.3685, 0.1266]], "relaxed_in": "r²SCAN+rVV10", "before_relaxation": {"source": "a calculated one from the Alexandria database", "space_group": "P-31c", "cell": {"a": 7.686, "c": 14.196}, "sites": [["K", "2b", 0, 0, 0], ["Np", "2c", "1/3", "2/3", 0.25], ["Sn", "2d", "2/3", "1/3", 0.25], ["Br", "12i", 0.0102, 0.3684, 0.1345]]}}, "notes_on_the_results": {"notes": ["Through its 6 Br, Np shares edges with 3 Sn. Through its 6 Br, Sn shares edges with 3 Np. That count leaves out K.", "The formation energy is relative to bcc K, α-Np, grey Sn and solid Br₂.", "The magnetic order is undecided, since the lowest states are too close to rank with confidence. The spins lie 7.6 Å or more apart and hardly couple, so they would be paramagnetic at all but the lowest temperatures.", "The band gap is direct, at Γ. Both edges of the gap belong to the majority spin. r²SCAN puts the filled 5f levels of neptunium too high and the empty ones too low, so the real gap may be much wider than r²SCAN's, as it was by 1.5 to 2 eV in our tests of three dioxides."]}, "run_times": {"relaxation_and_ground_state": ["The learned potential PET-OMat, first guess at the structure, which DFT may not use (18 atoms): 8 s on 4 vCPUs (AMD EPYC).", "r²SCAN+rVV10 single point, 4 runs (18 atoms, spin-polarised): from 2.2 min to 2.9 min (both of those: 12 k-points, light settings) on 4 vCPUs (Intel Xeon), summing to 10 min.", "r²SCAN+rVV10 single point, 5 runs (spin-polarised, light settings): from 46 s (18 atoms, 32 k-points) to 74 s (36 atoms, 6 k-points) on 16 vCPUs (Intel Xeon), summing to 5.2 min.", "r²SCAN+rVV10 relaxation, 3 runs (18 atoms, spin-polarised): from 77 s (18 k-points, 9 steps) to 2.3 min (75 k-points, 2 steps) on 16 vCPUs, summing to 5.2 min.", "r²SCAN+rVV10 single point with band energies, 3 runs (18 atoms, spin-polarised): from 37 s (12 k-points, bands at 9 k-points) to 91 s (75 k-points, bands at 30 k-points) on 16 vCPUs (Intel Xeon), summing to 3.0 min.", "r²SCAN+rVV10+SOC single point with band energies (18 atoms, 12 k-points, bands at 9 k-points): 2.8 min on 16 vCPUs (Intel Xeon).", "Together these used 5.0 vCPU-hours."]}}